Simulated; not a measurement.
{"formula": "VOCl", "space_group": "Pmmn", "property": "relaxed structure and ground state", "method": {"name": "BLYP", "program": "dft", "in_general": "The crystal is relaxed with density functional theory in a plane-wave PAW code, using BLYP, a GGA functional, with spin. DFT starts from a learned potential's guess (PET-MAD or PET-OMat) where that lies near the starting structure, and from the starting structure too where the guess goes far. A few collinear magnetic orders are tried wherever a moment survives, and the relaxation keeps the starting symmetry unless such an order lowers it. All this is at 0 K, for perfectly ordered crystals, without zero-point energy, spin–orbit coupling, a Hubbard U or long-range dispersion forces.", "caveats": ["The ground state's runs didn't search the filling of the open d or f shell, so a state of lower energy, perhaps with a gap, may have been missed."]}, "caution": "Some of these results are doubtful; see the notes after them.", "values": {"volume_Å3_per_atom": 29.32, "density_g_per_cm3": 1.93, "formation_energy_eV_per_atom": -1.929, "band_gap_eV": 0.0, "magnetic_order": "ferromagnetic", "net_spin_moment_μB_per_formula_unit": 2.0, "largest_atomic_spin_moment_μB": 1.53}, "structure": {"origin_choice": 2, "cell": {"a": 3.409, "b": 3.78, "c": 13.654}, "sites": [["V", "2a", 0.25, 0.25, 0.0687], ["O", "2b", 0.25, 0.75, 0.0269], ["Cl", "2b", 0.25, 0.75, 0.8074]], "relaxed_in": "BLYP", "starting_structure": "a measured one from the Crystallography Open Database", "before_relaxation": {"space_group": "Pmmn", "origin_choice": 2, "cell": {"a": 3.3, "b": 3.78, "c": 7.91}, "sites": [["V", "2a", 0.25, 0.25, 0.1148], ["O", "2b", 0.25, 0.75, 0.0458], ["Cl", "2b", 0.25, 0.75, 0.6721]]}}, "measured": ["The calculation began from the structure of COD 2106692 (Haase and Brauer, Acta Crystallographica B 31, 2521, 1975)."], "notes_on_the_results": {"notes": ["Relaxed VOCl: space group Pmmn, 6 atoms in the primitive cell, 29.32 Å³ per atom, 1.93 g/cm³", "Neighbours: V has 4 O (2 at 1.97 and 2 at 2.15 Å) and 2 Cl at 2.40 Å. O has 4 V (2 at 1.97 and 2 at 2.15 Å). Cl has 2 V at 2.40 Å (90° apart). The shortest V–V distance is 3.16 Å.", "The strongest bonds, judged by their lengths, form layers.", "DFT ends in this structure both from the starting structure and from a learned potential's guess.", "Formation energy: −1.929 eV per atom, from bcc V (space group Im-3m), O₂ molecules and Cl₂ molecules.", "Magnetism: undecided, since the lowest states are too close to rank with confidence. One has opposed spins and no net moment, and the results here are for another, which is ferromagnetic, with a net moment of 2.00 μB per formula unit (μ₀M = 0.265 T). The pairs that O bridges at over 140° are V–O–V at 3.78 Å (146°). The moments within atomic spheres, whose radii are about 0.4 of each atom's shortest bond and so grow with it, are V 1.53 μB.", "This is the lowest state found from ten collinear starts. On the structure to which parallel spins first relaxed, rougher runs with fewer k-points give the states these energies in meV per V, by the share of V–V pairs that are opposed: parallel, 0; none at 3.16 Å, none at 3.41 Å, none at 3.78 Å and all at 11.45 Å, 0.0; all at 3.16 Å, none at 3.41 Å, none at 3.78 Å and all at 11.45 Å, +13.5; all at 3.16 Å, none at 3.41 Å, none at 3.78 Å and none at 11.45 Å, +13.5; half at 3.16 Å, all at 3.41 Å, all at 3.78 Å and half at 11.45 Å, +17.4. With the full k-points, and relaxed only where that promised a gain, the best other state lies within 0.1 meV per V of it. The list leaves out further states, from +29 up.", "Band gap (BLYP): none, so it is a metal. The density of states at the Fermi level, averaged over about 0.1 eV, is 0.80 per eV per atom. Its spin polarisation is 100%, in favour of the majority spin. It is a half-metal: the minority spin has a gap of 3.75 eV, with the Fermi level 2.75 eV above the gap's lower edge."], "on_the_method": {"caveats": ["Its layers, chains or molecules are all but unbound in this functional, so its volume probably depends on where the relaxation stopped."]}}, "run_times": {"this_calculation": ["BLYP single point, 27 runs: from 4 s (6 atoms, 80 k-points, spin-polarised) to 19 s (12 atoms, 56 k-points, spin-polarised, cell with vacuum, light settings) on 4 vCPUs, summing to 4.4 min.", "BLYP single point, 4 runs (24 atoms, 32 k-points, spin-polarised, light settings): from 5 s to 13 s (cell with vacuum) on 16 vCPUs, summing to 30 s.", "BLYP relaxation, 24 runs (spin-polarised): from 6 s (6 atoms, 224 k-points, 2 steps) to 2.2 min (24 atoms, 60 k-points, 19 steps) on 16 vCPUs, summing to 13 min.", "BLYP relaxation, 2 runs (6 atoms, spin-polarised): 6 s (96 k-points, 2 steps) and 46 s (144 k-points, 13 steps) on 4 vCPUs.", "BLYP single point with band energies (6 atoms, 512 k-points, bands at 231 k-points, spin-polarised, cell with vacuum): 11 s on 16 vCPUs (AMD EPYC).", "BLYP single point with band energies (6 atoms, 512 k-points, bands at 24 k-points, spin-polarised, cell with vacuum): 28 s on 4 vCPUs (Intel Xeon).", "Together these used 4.1 vCPU-hours."]}}